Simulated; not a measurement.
{"formula": "MgZnSe2", "space_group": "Pnma", "property": "Bader charges", "method": {"name": "r²SCAN+rVV10, with Bader's analysis of the density", "program": "our DFT code", "known_error": "In our tests on over 100 crystals, our DFT code's and VASP's mean charges of an element differed by 0.01 e in the median, and by about 0.3 e at most, in perchlorates, where our DFT code's match a calculation with all the electrons."}, "notes": ["Sites are numbered by element in the order of the structure's list, and are given only where an element's atoms differ by 0.05 e or more.", "A Bader charge is not an oxidation state: in a salt it's usually smaller, and in an alloy it also counts how the atoms share the space.", "Our own script averages the atoms' charges, and gives any maximum of the density on a bond between two like atoms of a non-metal or metalloid to those atoms.", "The remaining notes are on the crystal's structure and ground state.", "The gap in r²SCAN+rVV10 is typically 20 to 30% too narrow, by our tests."], "caution": "The crystal's structure or ground state is in some doubt; see the notes after the results.", "structure": {"cell": {"a": 10.282, "b": 4.124, "c": 10.606}, "sites": [["Mg", "4c", 0.0415, 0.25, 0.1271], ["Zn", "4c", 0.116, 0.25, 0.5494], ["Se", "4c", 0.3486, 0.25, 0.535], ["Se", "4c", 0.475, 0.25, 0.1433]], "relaxed_in": "r²SCAN+rVV10", "starting_structure": "a calculated one from the Alexandria database"}, "values": {"mean_charges_e": {"Mg": 1.65, "Zn": 0.86, "Se": -1.26}, "charges_of_unlike_sites_e": {"Se1": -1.43, "Se2": -1.08}, "mean_basin_volumes_Å3": {"Mg": 7.0, "Zn": 15.3, "Se": 41.8}}, "ground_state": {"method": "r²SCAN+rVV10", "program": "our DFT code", "energy_above_hull_meV_per_atom": 148, "magnetic_order": "none"}, "notes_on_the_results": {"notes": ["The basins leave out 6% of the cell, where the density is under 0.001 electrons per bohr³.", "The remaining notes are on the crystal's structure and ground state.", "Another structure of this formula, one from Alexandria in space group Pna2_1, lies 124 meV per atom below the crystal."]}, "run_times": {"this_property": ["Our DFT code, r²SCAN+rVV10 single point with Bader charges (16 atoms, 90 k-points): 16 s on 16 vCPUs (AMD EPYC)."]}}